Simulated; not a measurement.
{"formula": "Cu2ZnSnS4", "space_group": "P-42m", "property": "Seebeck coefficient against doping and temperature", "of": {"carriers": "electrons"}, "method": {"name": "Boltzmann equation at a constant relaxation time, on r²SCAN's bands with spin–orbit coupling", "program": "The DFT code and BoltzTraP2 26.3.1", "known_error": "In our tests on 18 doped crystals with gaps under 1 eV in r²SCAN, it missed 76 measured coefficients by 24 μV/K in the median, and nine in ten by under 100."}, "notes": ["BoltzTraP2 interpolated the bands from 183 k-points that symmetry leaves distinct, and misses further points near the edges by about 1 meV.", "The undoped values hang on the gap, and the coefficient above all on the assumption that electrons and holes have the same relaxation time.", "Each mass is that of one parabolic band with as many electrons and the same conductivity or Seebeck coefficient. Those are of the electrons alone, and count the undoped crystal's own among them.", "The values without an axis are for grains of all orientations side by side.", "While one sign of carrier conducts, the coefficient depends on how the relaxation time changes with energy, and not on its length. The second set of values has scattering in proportion to the density of states, which in doped crystals missed measurements by more, nearly always falling short, and sometimes had the wrong sign.", "Doping only moves the Fermi level in the static crystal's bands, which is crude at 10²¹ per cm³. Phonon drag and polarons are left out, and whether the crystal can be so doped or so heated isn't calculated.", "The remaining notes are on the crystal's structure and ground state.", "r²SCAN puts Cu's and Ag's filled d levels too high, so such a compound's gap is typically 0.6 to 1.1 eV too narrow, and can close."], "caution": "Some of these results are doubtful; see the notes after them.", "values": {"net_doping_per_cm3": [1e+18, 1e+19, 1e+20, 1e+21], "seebeck_coefficient_microvolt_per_K": {"300 K": [-301, -170, -56, null], "600 K": [-101, -176, -106, null], "900 K": [-71, -99, -138, null]}, "seebeck_coefficient_with_scattering_by_density_of_states_microvolt_per_K": {"300 K": [-278, -117, -24, null], "600 K": [-200, -168, -53, null], "900 K": [-155, -147, -79, null]}, "seebeck_coefficient_by_axis_microvolt_per_K": {"a": {"300 K": [-299, -169, -56, null], "600 K": [-97, -174, -106, null], "900 K": [-67, -95, -137, null]}, "c": {"300 K": [-306, -170, -57, null], "600 K": [-108, -180, -107, null], "900 K": [-80, -106, -139, null]}}, "conductivity_over_relaxation_time_1e18_per_ohm_m_s": {"300 K": [0.1, 0.88, 8.2, null], "600 K": [0.83, 1.2, 7.9, null], "900 K": [2.8, 3.0, 7.8, null]}, "conductivity_over_relaxation_time_by_axis_1e18_per_ohm_m_s": {"a": {"300 K": [0.11, 0.9, 8.4, null], "600 K": [0.86, 1.3, 8.0, null], "900 K": [2.9, 3.1, 7.9, null]}, "c": {"300 K": [0.096, 0.83, 7.8, null], "600 K": [0.78, 1.2, 7.5, null], "900 K": [2.6, 2.9, 7.4, null]}}, "undoped_seebeck_coefficient_microvolt_per_K": {"300 K": -142, "600 K": -86, "900 K": -68}, "undoped_seebeck_coefficient_with_scattering_by_density_of_states_microvolt_per_K": {"300 K": -334, "600 K": -203, "900 K": -156}, "undoped_seebeck_coefficient_by_axis_microvolt_per_K": {"a": {"300 K": -131, "600 K": -83, "900 K": -64}, "c": {"300 K": -170, "600 K": -95, "900 K": -77}}, "undoped_conductivity_over_relaxation_time_1e18_per_ohm_m_s": {"300 K": 0.044, "600 K": 0.8, "900 K": 2.8}, "undoped_conductivity_over_relaxation_time_by_axis_1e18_per_ohm_m_s": {"a": {"300 K": 0.046, "600 K": 0.83, "900 K": 2.9}, "c": {"300 K": 0.04, "600 K": 0.75, "900 K": 2.6}}, "undoped_carriers_of_each_sign_per_cm3": {"300 K": 3.6e+17, "600 K": 7.1e+18, "900 K": 2.7e+19}, "fermi_level_above_the_conduction_band_bottom_eV": {"300 K": [-0.03, 0.04, 0.21, null], "600 K": [-0.02, 0.01, 0.19, null], "900 K": [0.02, 0.03, 0.17, null]}, "conductivity_mass_in_electron_masses": {"300 K": [0.32, 0.32, 0.34, null], "600 K": [0.33, 0.33, 0.36, null], "900 K": [0.36, 0.36, 0.38, null]}, "seebeck_mass_in_electron_masses": {"300 K": [0.33, 0.34, 0.41, null], "600 K": [0.37, 0.38, 0.42, null], "900 K": [0.41, 0.41, 0.44, null]}, "highest_power_factor_over_relaxation_time_1e10_W_per_m_K2_s": {"300 K": 2.9, "600 K": 8.9, "900 K": 16}, "doping_at_that_power_factor_per_cm3": {"300 K": 4e+19, "600 K": 9e+19, "900 K": 2e+20}, "seebeck_coefficient_at_that_power_factor_microvolt_per_K": {"300 K": -98, "600 K": -112, "900 K": -106}, "with_a_coefficient_of_at_least_100_microvolt_per_K": {"highest_power_factor_over_relaxation_time_1e10_W_per_m_K2_s": {"300 K": 2.9}, "doping_at_that_power_factor_per_cm3": {"300 K": 3e+19}, "seebeck_coefficient_at_that_power_factor_microvolt_per_K": {"300 K": -101}}, "gap_of_these_bands_eV": 0.18}, "structure": {"cell": {"a": 5.405, "c": 5.426}, "sites": [["Cu", "2e", 0.5, 0, 0], ["Zn", "1b", 0.5, 0.5, 0.5], ["Sn", "1c", 0, 0, 0.5], ["S", "4n", 0.2578, 0.2578, 0.2345]], "relaxed_in": "r²SCAN", "starting_structure": "a calculated one from the Open Quantum Materials Database"}, "ground_state": {"method": "r²SCAN", "program": "dft", "energy_above_hull_meV_per_atom": 6, "magnetic_order": "none"}, "notes_on_the_results": {"notes": ["The undoped crystal's own electrons and holes change the coefficient by 10 μV/K or more up to 10¹⁸ per cm³ at 300 K, up to 10¹⁹ at 600 K and up to 10²⁰ at 900 K, and the second set's often at heavier doping and lower temperature too. Those values hang on the gap, and on giving electrons and holes the same relaxation time. r²SCAN usually makes a gap too narrow. HSE06 gives these bands a gap of 0.98 eV.", "The bands have a gap of 0.18 eV, against a gap of 0.19 eV without spin–orbit coupling.", "Within 0.3 eV of their bottom, the conduction bands have minima at A (one valley) and at Γ (one valley, 0.08 eV higher). Valleys with a barrier of under 15 meV between them count as one.", "A null Seebeck coefficient at one doping is where the Fermi level would lie over 0.5 eV beyond the gap, which wasn't calculated.", "The highest power factor is sought among the dopings of 10¹⁷ to 10²¹ per cm³ that give the coefficient the carriers' own sign, and leave the Fermi level within 0.5 eV of the gap. At 300 K its coefficient is under 100 μV/K in size, so the carriers' own conduction of heat would leave a poor thermoelectric."]}, "run_times": {"this_property": ["r²SCAN+SOC single point with band energies, 3 runs (8 atoms, 108 k-points): from 13 s (bands at 36 k-points) to 34 s (bands at 73 k-points) on 16 vCPUs (Intel Xeon), summing to 81 s.", "r²SCAN+SOC single point with band energies (8 atoms, 108 k-points, bands at 3 k-points): 37 s on 4 vCPUs (Intel Xeon).", "BoltzTraP2, band interpolation and Boltzmann transport (8 atoms, 12 bands, 183 irreducible k-points): 10 s on 4 vCPUs (Intel Xeon).", "BoltzTraP2, band interpolation and search for valleys (8 atoms, 12 bands, 183 irreducible k-points): 9 s on 4 vCPUs (Intel Xeon).", "Together these used 25 vCPU-minutes."]}}